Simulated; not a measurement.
{"formula": "Sc2IrSi2", "space_group": "C2/m", "property": "electric field gradients and quadrupole couplings", "method": {"name": "r²SCAN", "program": "dft", "known_error": "These runs use's own PAW data, which differ from the ground state's."}, "notes": ["The gradients are for atoms at rest. Vzz is the tensor's principal value of largest size. A coupling is the size of eQVzz/h, for the isotope's tabulated quadrupole moment Q (Stone, IAEA, INDC(NDS)-0833, 2021). A site's number counts its element's sites in the structure's order.", "Spin–orbit coupling is left out, which can move the gradients at and beside Ir. In our tests it moved some heavy elements' by next to nothing, and Bi's in Bi₂Se₃ by over half."], "caution": "Some of these results are doubtful; see the notes after them.", "values": {"sites": {"Sc1": {"Vzz_1e21_V_per_m2": -1.29, "asymmetry": 0.5, "isotope": "45Sc", "quadrupole_coupling_size_MHz": 6.85, "highest_NQR_line_MHz": 1.43}, "Sc2": {"Vzz_1e21_V_per_m2": -2.7, "asymmetry": 0.1, "isotope": "45Sc", "quadrupole_coupling_size_MHz": 14.4, "highest_NQR_line_MHz": 3.08}, "Ir": {"Vzz_1e21_V_per_m2": 12.8, "asymmetry": 0.62, "Vzz_axis": "along c", "isotope": "191Ir", "quadrupole_coupling_size_MHz": 253, "highest_NQR_line_MHz": 134}, "Si1": {"Vzz_1e21_V_per_m2": 2.15, "asymmetry": 0.97}, "Si2": {"Vzz_1e21_V_per_m2": 2.49, "asymmetry": 0.31}}}, "structure": {"cell": {"a": 10.103, "b": 4.048, "c": 9.489, "beta": 118.55}, "sites": [["Sc", "4i", 0.0057, 0, 0.1781], ["Sc", "4i", 0.1817, 0, 0.6075], ["Ir", "4i", 0.2742, 0, 0.1296], ["Si", "4i", 0.3631, 0, 0.9316], ["Si", "4i", 0.4829, 0, 0.621]], "relaxed_in": "r²SCAN", "starting_structure": "a calculated one, made by putting other elements into a structure from the Materials Project or the Crystallography Open Database and relaxing it with the learned potential PET-OMat"}, "ground_state": {"method": "r²SCAN", "program": "dft", "energy_above_hull_meV_per_atom": 42, "magnetic_order": "none"}, "notes_on_the_results": {"notes": ["By Löwdin's projections in the DFT code, Ir's d orbitals hold 8.13 electrons, and dxy + dx²−y² − (dxz + dyz)/2 − dz² is +0.04, with z along the axis of Vzz. These counts move charge from anions to cations, so they compare only between sites with like neighbours, and to about 0.03 electron. A positive imbalance makes Vzz more positive, but uneven p orbitals, which aren't counted, often outweigh it.", "The gradient at Ir is less sure than the known error says.", "At Sc1, Sc2, Si1 and Si2, a coarser mesh of k-points may change the gradient by up to a quarter, or by 0.04 × 10²¹ V/m² where it is small.", "Where the asymmetry is near 1, Vzz's sign and axis say little.", "The remaining notes are on the crystal's structure and ground state.", "Another structure of this formula, one from OQMD in space group P4/mbm, lies 30 meV per atom below the crystal."]}, "run_times": {"this_property": ["r²SCAN single point with electric field gradients (10 atoms, 2,400 k-points): 50 s on 16 vCPUs (Intel Xeon).", "r²SCAN single point with electric field gradients on a coarser k-mesh as a check (10 atoms, 1,323 k-points): 2.3 min on 4 vCPUs (Intel Xeon).", "r²SCAN single point (10 atoms, 540 k-points): 9 s on 16 vCPUs (AMD EPYC).", "Together these used 25 vCPU-minutes."]}}